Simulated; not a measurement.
{"material": "SrNi2Ge", "space_group": "P6_3/mmc (194)", "method": "Plane-wave PAW DFT in our DFT code, on a perfect, fully ordered crystal, which may really be disordered, or stable only at another pressure or temperature. The main method, r²SCAN, relaxed it at 0 K within its space group, and searched its primitive cell for a lower electronic or magnetic state. Its Fermi surface is in r²SCAN, PBEsol, LAK (the meta-GGA of Lebeda, Aschebrock and Kümmel), HSE06 and r²SCAN with spin–orbit coupling, all from that structure and any moments, with no further search. Spin–orbit coupling is left out unless it's named. The interpolated bands were cut into sheets at a row of energies, for a thermal mean at 295 K, and Chambers's formula was summed over the electrons' semiclassical orbits on them, without magnetic breakdown. Except in any section on phonons, the scattering isn't calculated. Every state is assumed to have either the same mean free path λ or the same relaxation time, whose size then cancels from the weak-field Hall coefficient. In r²SCAN, PBEsol, LAK, HSE06 and r²SCAN with spin–orbit coupling the sheets are the program's coarser ones, since the run with the usual ones failed. The Hall tensors for assumed scattering in r²SCAN, PBEsol, LAK, HSE06 and r²SCAN with spin–orbit coupling, at 295 and 0 K, and any bands' parts of them, come instead from further runs, in which our own code summed the weak-field limit of Chambers's formula over the sheets' triangles, with no orbits. Those sheets were cut at the usual accuracy.", "definitions": "The Hall tensor R is that of E = (R B) × J, and is negative for electrons. Its mean is a third of its trace. The Hall density is 1/|eR|, from that mean, and counts the carriers only for a single round pocket. ρλ is the resistivity times an equal path, and its mean is that of the mean conductivity. The Hall mobility is the size of the mean R over the mean resistivity, so in an anisotropic metal it mixes directions. It's left out where the anisotropy is extreme, or puts it above the mobility for every choice of axes. The ballistic conductance is per area of the named plane. x lies along a, y in the plane of a and b, and z at right angles to both.", "tests": "Our tests, as shares of a Hall tensor's largest component (or of 0.5e-10 m³/C, if that is more), for assumed scattering: in the main method, finer meshes and sheets moved about 4,000 metals' tensors at 0 K by a median 0.3%, about one in 100 by over 10%, and the worst by 56%. Our own sum over the triangles stands in for the orbits where the usual sheets failed, where ρλ differs over tenfold between directions, or where the tensors at 0 and 295 K lie very far apart. In PBEsol, VASP with BoltzTraP2 repeated 131 cells of up to 8 atoms within a median 2.5% for equal paths and 5% for equal times, though a tenth were over about 20% off, and the worst 73%. The finer settings moved the mean transverse magnetoresistance at 100 T nm by a median 0.3% of itself and up to 20%, where it's over 0.001%. HSE06's k-mesh is twice as coarse as the others', and neither it nor the phonons' meshes were tested.", "lab_check": "Our Hall coefficients missed their lab check, which was fixed beforehand for equal paths. In 15 nonmagnetic compounds at room temperature, two of them silicides and none an aluminide, the main method's differed from the measured ones by a median 59%, with one sign wrong, and 5 of 14 elements' signs were wrong too. For equal times the compounds' differed by 57%, with no sign wrong. With the phonons' own scattering they differed by 39%, with no sign wrong, in the 14 that gave a value. Most of the measurements are of films or were read off figures, and three doubtful ones were left out. Other studies of three of our worst misses, which we looked for only afterwards, differ from those used by up to tenfold and lie nearer to ours, so these figures may overstate our errors up to twofold.", "doubts": ["Some of these results are doubtful; see the notes after them."], "with_the_phonons'_scattering": "Its phonons weren't calculated, so its stability is unchecked too.", "Hall_coefficient_at_295_K_for_assumed_scattering_1e-10_m3_C": {"r²SCAN": {"equal_mean_free_paths": {"field along a": -0.805, "field along c": 0.665, "mean": -0.315}, "equal_relaxation_times": {"field along a": -0.587, "field along c": 0.947, "mean": -0.075}}, "PBEsol": {"equal_mean_free_paths": {"field along a": -0.923, "field along c": 0.664, "mean": -0.394}, "equal_relaxation_times": {"field along a": -0.473, "field along c": 0.864, "mean": -0.027}}, "LAK": {"equal_mean_free_paths": {"field along a": -0.852, "field along c": 0.678, "mean": -0.342}, "equal_relaxation_times": {"field along a": -0.647, "field along c": 1.04, "mean": -0.085}}, "HSE06": {"equal_mean_free_paths": {"field along a": -1.01, "field along c": 0.69, "mean": -0.442}, "equal_relaxation_times": {"field along a": -0.978, "field along c": 1.08, "mean": -0.291}}, "r²SCAN with spin–orbit coupling": {"equal_mean_free_paths": {"field along a": -1.6, "field along c": 0.45, "mean": -0.918}, "equal_relaxation_times": {"field along a": -0.947, "field along c": 0.901, "mean": -0.331}}}, "its_mean_for_equal_paths": {"sign": "All 5 methods with a value have it negative, though they share that assumption.", "range_across_methods_1e-10_m3_C": 0.603, "as_percent_of_their_mean_size": 130.0}, "from_that_mean": {"r²SCAN": {"sign": "as of electrons", "Hall_density_1e22_per_cm3": 19.8, "Hall_density_per_atom": 3.77, "Hall_mobility_for_each_nm_of_path_cm2_V_s": 0.292}, "PBEsol": {"sign": "as of electrons", "Hall_density_1e22_per_cm3": 15.9, "Hall_density_per_atom": 3.02, "Hall_mobility_for_each_nm_of_path_cm2_V_s": 0.371}, "LAK": {"sign": "as of electrons", "Hall_density_1e22_per_cm3": 18.2, "Hall_density_per_atom": 3.47, "Hall_mobility_for_each_nm_of_path_cm2_V_s": 0.314}, "HSE06": {"sign": "as of electrons", "Hall_density_1e22_per_cm3": 14.1, "Hall_density_per_atom": 2.68, "Hall_mobility_for_each_nm_of_path_cm2_V_s": 0.411}, "r²SCAN with spin–orbit coupling": {"sign": "as of electrons", "Hall_density_1e22_per_cm3": 6.8, "Hall_density_per_atom": 1.29, "Hall_mobility_for_each_nm_of_path_cm2_V_s": 0.84}}, "by_band_in_r²SCAN_for_equal_paths": {"about": "The bands near the Fermi level, upwards in energy, but for those with next to no part. Two that a screw axis sticks together on a face of the zone count as one.", "bands": [{"percent_of_the_conductivity": 25.0, "part_of_the_mean_Hall_coefficient_1e-10_m3_C": 0.341}, {"percent_of_the_conductivity": 75.0, "part_of_the_mean_Hall_coefficient_1e-10_m3_C": -0.656}]}, "magnetoresistance": {"about": "The rise of the resistivity in a field, in % and to no finer than 0.001, for equal paths. It depends only on the field times the path. A mean is over fields and currents along x, y and z. These values have no lab check.", "transverse_mean": {"r²SCAN": {"100 T nm": 0.99, "1000 T nm": 18.0}, "PBEsol": {"100 T nm": 1.4, "1000 T nm": 22.0}, "LAK": {"100 T nm": 0.8, "1000 T nm": 17.0}, "HSE06": {"100 T nm": 0.99, "1000 T nm": 17.0}, "r²SCAN with spin–orbit coupling": {"100 T nm": 2.4, "1000 T nm": 45.0}}, "longitudinal_mean": {"r²SCAN": {"100 T nm": 0.43, "1000 T nm": 3.9}, "PBEsol": {"100 T nm": 0.64, "1000 T nm": 5.7}, "LAK": {"100 T nm": 0.32, "1000 T nm": 3.0}, "HSE06": {"100 T nm": 0.44, "1000 T nm": 3.8}, "r²SCAN with spin–orbit coupling": {"100 T nm": 0.47, "1000 T nm": 4.0}}, "in_r²SCAN_at_100_T_nm": {"field along x": {"current along x": 0.37, "current along y": 0.77, "current along z": 0.62}, "field along y": {"current along x": 0.76, "current along y": 0.41, "current along z": 0.64}, "field along z": {"current along x": 1.6, "current along y": 1.6, "current along z": 0.52}}}, "Fermi_surface": {"r²SCAN": {"rho_lambda_1e-16_ohm_m2": {"along a": 7.46, "along c": 94.3, "mean": 10.8}, "mean_speed_1e5_m_s": 6.29, "ballistic_conductance_1e15_S_m2": {"(0001)": 0.195, "(10-10)": 0.875, "(11-20)": 0.862, "(10-11)": 0.831}}, "PBEsol": {"rho_lambda_1e-16_ohm_m2": {"along a": 7.42, "along c": 76.6, "mean": 10.6}, "mean_speed_1e5_m_s": 6.04, "ballistic_conductance_1e15_S_m2": {"(0001)": 0.216, "(10-10)": 0.885, "(11-20)": 0.867, "(10-11)": 0.841}}, "LAK": {"rho_lambda_1e-16_ohm_m2": {"along a": 7.54, "along c": 97.3, "mean": 10.9}, "mean_speed_1e5_m_s": 6.21, "ballistic_conductance_1e15_S_m2": {"(0001)": 0.191, "(10-10)": 0.864, "(11-20)": 0.856, "(10-11)": 0.82}}, "HSE06": {"rho_lambda_1e-16_ohm_m2": {"along a": 7.52, "along c": 77.0, "mean": 10.8}, "mean_speed_1e5_m_s": 8.0, "ballistic_conductance_1e15_S_m2": {"(0001)": 0.211, "(10-10)": 0.871, "(11-20)": 0.86, "(10-11)": 0.828}}, "r²SCAN with spin–orbit coupling": {"rho_lambda_1e-16_ohm_m2": {"along a": 7.58, "along c": 94.0, "mean": 10.9}, "mean_speed_1e5_m_s": 6.2, "ballistic_conductance_1e15_S_m2": {"(0001)": 0.189, "(10-10)": 0.862, "(11-20)": 0.849, "(10-11)": 0.818}}}, "at_0_K": {"Hall_coefficient_1e-10_m3_C": {"r²SCAN": {"equal_mean_free_paths": {"field along a": -0.616, "field along c": 0.654, "mean": -0.193}, "equal_relaxation_times": {"field along a": -0.563, "field along c": 0.93, "mean": -0.065}}}, "largest_change_of_a_component_with_finer_meshes_and_sheets_in_r²SCAN": {"equal_mean_free_paths": {"1e-10_m3_C": 0.002, "percent_of_the_largest_component": 0.3}, "equal_relaxation_times": {"1e-10_m3_C": 0.0, "percent_of_the_largest_component": 0.0}}}, "copper_calculated_likewise": {"Hall_coefficient_at_295_K_1e-10_m3_C": {"with_the_phonons'_scattering": {"r²SCAN": -0.399, "PBEsol": -0.389, "RPBE": -0.477}, "equal_mean_free_paths": {"r²SCAN": -0.357, "PBEsol": -0.358, "LAK": -0.35, "HSE06": -0.375}, "equal_relaxation_times": {"r²SCAN": -0.452, "PBEsol": -0.453, "LAK": -0.444, "HSE06": -0.472}}, "transverse_magnetoresistance_at_100_T_nm_percent": {"r²SCAN": 0.027, "PBEsol": 0.027, "LAK": 0.027, "HSE06": 0.028}}, "structure_in_r²SCAN": {"conventional_cell": {"lengths_A": [4.0962, 4.0962, 10.4714], "angles_deg": [90.0, 90.0, 120.0]}, "primitive_vectors_A": [[4.0962, 0.0, 0.0], [-2.0481, 3.5474, 0.0], [0.0, 0.0, 10.4714]], "fractional_sites": [["Sr", 0.3333, 0.6667, 0.25], ["Sr", 0.6667, 0.3333, 0.75], ["Ni", 0.3333, 0.6667, 0.5324], ["Ni", 0.6667, 0.3333, 0.0324], ["Ni", 0.6667, 0.3333, 0.4676], ["Ni", 0.3333, 0.6667, 0.9676], ["Ge", 0.0, 0.0, 0.0], ["Ge", 0.0, 0.0, 0.5]]}, "notes_on_the_results": {"doubts": ["In HSE06 the program warned of a possible lower state, with a gap or unpaired spins, though true metals can get that warning too. None was searched for.", "In r²SCAN its ρλ differs 13-fold between directions, so a polycrystal's Hall coefficient can lie far from this mean."]}, "run_times": ["r²SCAN relaxation of the crystal, with a search for lower electronic states, in our DFT code (8 atoms): 91 s on 32 vCPUs (AMD EPYC).", "r²SCAN Fermi sheets at 295 K, with their orbits in a magnetic field, in our DFT code, in which at least one calculation stopped for want of memory: 32 s on 16 vCPUs (AMD EPYC).", "r²SCAN Fermi sheets at 295 K, with their orbits in a magnetic field, in our DFT code (8 atoms): 70 s on 16 vCPUs (AMD EPYC).", "r²SCAN Fermi sheets at 0 K, with their orbits in a magnetic field, in our DFT code, 2 runs (8 atoms): 54 to 64 s each on 16 vCPUs (AMD EPYC, AMD EPYC 9755).", "PBEsol Fermi sheets at 295 K, with their orbits in a magnetic field, in our DFT code, in which at least one calculation stopped for want of memory: 30 s on 16 vCPUs (AMD EPYC).", "PBEsol Fermi sheets at 295 K, with their orbits in a magnetic field, in our DFT code (8 atoms): 54 s on 16 vCPUs (Intel Xeon).", "LAK Fermi sheets at 295 K, with their orbits in a magnetic field, in our DFT code, in which at least one calculation stopped for want of memory: 40 s on 16 vCPUs (Intel Xeon).", "LAK Fermi sheets at 295 K, with their orbits in a magnetic field, in our DFT code (8 atoms): 112 s on 16 vCPUs (AMD EPYC).", "HSE06 Fermi sheets at 295 K, with their orbits in a magnetic field, in our DFT code, in which at least one calculation stopped for want of memory: 61 s on 16 vCPUs (AMD EPYC 9R45).", "HSE06 Fermi sheets at 295 K, with their orbits in a magnetic field, in our DFT code (8 atoms): 82 s on 16 vCPUs (AMD EPYC).", "r²SCAN with spin–orbit coupling Fermi sheets at 295 K, with their orbits in a magnetic field, in our DFT code, in which at least one calculation stopped for want of memory: 140 s on 16 vCPUs (Intel Xeon).", "r²SCAN with spin–orbit coupling Fermi sheets at 295 K, with their orbits in a magnetic field, in our DFT code (8 atoms): 48 s on 16 vCPUs (AMD EPYC).", "r²SCAN Fermi sheets at 295 K, for the sum over their triangles, in our DFT code (8 atoms): 401 s on 16 vCPUs (Intel Xeon).", "PBEsol Fermi sheets at 295 K, for the sum over their triangles, in our DFT code (8 atoms): 400 s on 16 vCPUs (Intel Xeon).", "LAK Fermi sheets at 295 K, for the sum over their triangles, in our DFT code (8 atoms): 577 s on 16 vCPUs (Intel Xeon).", "HSE06 Fermi sheets at 295 K, for the sum over their triangles, in our DFT code (8 atoms): 843 s on 16 vCPUs (Intel Xeon).", "r²SCAN with spin–orbit coupling Fermi sheets at 295 K, for the sum over their triangles, in our DFT code (8 atoms): 538 s on 16 vCPUs (AMD EPYC).", "r²SCAN Fermi sheets at 0 K, for the sum over their triangles, in our DFT code (8 atoms): 50 s on 16 vCPUs (Intel Xeon)."]}